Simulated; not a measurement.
{"material": "Cd(0001) on TiSi₂(111) (C49 structure)", "family": "metal films on silicides and a germanide", "design": {"metal": "Cd(0001)", "substrate": "C49-TiSi2(111)"}, "interface": "Cd(0001) on TiSi₂(111) (C49 structure)", "metal_structure": "hcp", "model": "A clean film on a clean face, at 0 K. It is strained to a common cell with at least six of its atoms to a layer, and never to a smaller one or a multiple of that, even where the two lattices match, so it usually meets the face at many different sites. The work of adhesion is the work to part them, or twice the metal's surface energy if that is less. The contact angle follows from it by the Young–Dupré equation.", "method": "r²SCAN+rVV10 with PAW at 450 eV, in the DFT code. The learned potential PET-MAD searched for the face's reconstruction and the film's placing, and DFT relaxed the lowest that it found, with the ceramic's lower half held and the film's outer layers rigid. There is no dipole correction. Each material's crystal and surface energy, and an insulator's band edges, were calculated once beforehand, and aren't among this design's timed runs.", "check_against_measurements": {"summary": "No measurement of wetting was found for these crystals, so the values are unchecked. On insulating oxides and halides, the same method's changes were 0.73 J/m² off, against 0.84 for predicting none.", "properties": {}}, "work_of_adhesion_J_per_m2": 0.92, "work_to_part_J_per_m2": 1.16, "work_to_part_before_sides_relax_J_per_m2": 1.43, "work_to_part_by_PET_MAD_J_per_m2": 0.89, "given_back_as_sides_relax_J_per_m2": {"film": 0.22, "ceramic": 0.05}, "contact_angle_degrees": 0, "metal_surface_energy_J_per_m2": 0.46, "ceramic_surface_energy_mean_of_both_faces_J_per_m2": 1.95, "first_layer_above_highest_ceramic_atom_angstrom": 2.19, "first_layer_to_nearest_ceramic_atom": {"Cd–Si": {"least_angstrom": 2.71, "mean_angstrom": 2.87, "film_atoms": 9, "film_atoms_near_the_least": 8, "near_means_within_angstrom": 0.35}, "Cd–Ti": {"least_angstrom": 3.07, "mean_angstrom": 3.79, "film_atoms": 9, "film_atoms_near_the_least": 4, "near_means_within_angstrom": 0.35}}, "in_the_top_angstrom_of_a_cell_of_the_bare_face": "3 Si and 1 Ti", "area_angstrom2": 68.6, "film_principal_strains": [0.0255, -0.0259], "angle_as_laid_between_film_shortest_in_plane_bond_and_face_shortest_repeat_degrees": 31.3, "k_mesh": [5, 2, 1], "crystals": ["TiSi₂ is indexed in Cmcm, with a = 3.521 Å, b = 13.469 Å, c = 3.562 Å, as DFT relaxed it. It started from the Materials Project's entry mp-1077503, which PET-MAD relaxed first."], "structure_relaxed_by_PET_MAD": {"cell_angstrom": [[0.891, 4.929, 0.0], [-13.922, 0.0, 0.0], [0.0, 0.0, 30.961]], "elements": ["Si", "Si", "Ti", "Ti", "Ti", "Ti", "Si", "Si", "Si", "Si", "Si", "Si", "Si", "Si", "Ti", "Ti", "Ti", "Ti", "Si", "Si", "Si", "Si", "Si", "Si", "Si", "Si", "Ti", "Ti", "Ti", "Ti", "Si", "Si", "Si", "Si", "Si", "Si", "Si", "Si", "Ti", "Ti", "Ti", "Ti", "Si", "Si", "Si", "Si", "Si", "Si", "Cd", "Cd", "Cd", "Cd", "Cd", "Cd", "Cd", "Cd", "Cd", "Cd", "Cd", "Cd", "Cd", "Cd", "Cd", "Cd", "Cd", "Cd", "Cd", "Cd", "Cd", "Cd", "Cd", "Cd", "Cd", "Cd", "Cd", "Cd", "Cd", "Cd", "Cd", "Cd", "Cd", "Cd", "Cd", "Cd"], "positions_angstrom": [[-6.299, 2.991, 5.5], [-13.26, 2.991, 5.5], [-0.333, 0.614, 5.846], [-7.294, 0.614, 5.846], [-3.916, 3.774, 6.572], [-10.877, 3.774, 6.572], [-4.792, 1.391, 6.356], [-11.753, 1.391, 6.356], [-1.493, 4.621, 7.154], [-8.454, 4.621, 7.154], [-1.939, 2.167, 7.19], [-8.9, 2.167, 7.19], [-6.308, 0.433, 8.098], [-13.269, 0.433, 8.098], [0.478, 2.98, 8.179], [-6.482, 2.98, 8.179], [-3.852, 1.244, 8.912], [-10.812, 1.244, 8.912], [-3.904, 3.794, 9.05], [-10.864, 3.794, 9.05], [-1.472, 2.079, 9.744], [-8.432, 2.079, 9.744], [-1.036, 4.545, 9.746], [-7.997, 4.545, 9.746], [-5.511, 2.818, 10.528], [-12.481, 2.827, 10.531], [-6.504, 0.454, 10.67], [-13.47, 0.456, 10.679], [-2.957, 3.604, 11.382], [-9.912, 3.613, 11.376], [-4.034, 1.231, 11.515], [-11.012, 1.24, 11.509], [-0.606, 4.448, 12.206], [-7.561, 4.471, 12.192], [-1.058, 1.993, 12.218], [-8.006, 2.009, 12.193], [-5.556, 0.274, 13.245], [-12.546, 0.309, 13.278], [-5.628, 2.843, 13.036], [-12.581, 2.852, 13.05], [-2.95, 1.032, 13.811], [-9.901, 1.098, 13.768], [-3.102, 3.576, 14.104], [-10.014, 3.65, 14.062], [-0.544, 1.904, 14.648], [-7.508, 1.962, 14.608], [-0.067, 4.396, 14.615], [-7.026, 4.453, 14.596], [-6.146, 4.479, 17.277], [-4.141, 6.969, 15.98], [-9.255, 4.892, 16.602], [-7.312, 7.148, 17.234], [-12.14, 5.47, 17.167], [-10.426, 7.563, 16.201], [-15.279, 6.39, 17.02], [-14.082, 3.398, 17.251], [-17.179, 4.293, 16.842], [-7.7, 5.726, 19.908], [-5.714, 7.915, 19.961], [-10.618, 6.293, 19.828], [-8.776, 8.505, 19.385], [-13.641, 6.811, 19.904], [-12.564, 4.071, 19.951], [-16.649, 7.399, 19.793], [-15.594, 4.651, 19.704], [-4.632, 5.218, 19.763], [-6.302, 4.584, 22.676], [-4.36, 6.775, 22.676], [-9.297, 5.132, 22.676], [-7.354, 7.323, 22.676], [-12.292, 5.68, 22.676], [-10.349, 7.87, 22.676], [-15.287, 6.227, 22.676], [-14.235, 3.489, 22.676], [-17.229, 4.036, 22.676], [-7.651, 5.68, 25.461], [-5.708, 7.87, 25.461], [-10.646, 6.227, 25.461], [-8.703, 8.418, 25.461], [-13.641, 6.775, 25.461], [-12.589, 4.036, 25.461], [-16.636, 7.323, 25.461], [-15.584, 4.584, 25.461], [-4.656, 5.132, 25.461]]}, "structure_relaxed_by_DFT": {"cell_angstrom": [[0.891, 4.929, 0.0], [-13.922, 0.0, 0.0], [0.0, 0.0, 30.961]], "elements": ["Si", "Si", "Ti", "Ti", "Ti", "Ti", "Si", "Si", "Si", "Si", "Si", "Si", "Si", "Si", "Ti", "Ti", "Ti", "Ti", "Si", "Si", "Si", "Si", "Si", "Si", "Si", "Si", "Ti", "Ti", "Ti", "Ti", "Si", "Si", "Si", "Si", "Si", "Si", "Si", "Si", "Ti", "Ti", "Ti", "Ti", "Si", "Si", "Si", "Si", "Si", "Si", "Cd", "Cd", "Cd", "Cd", "Cd", "Cd", "Cd", "Cd", "Cd", "Cd", "Cd", "Cd", "Cd", "Cd", "Cd", "Cd", "Cd", "Cd", "Cd", "Cd", "Cd", "Cd", "Cd", "Cd", "Cd", "Cd", "Cd", "Cd", "Cd", "Cd", "Cd", "Cd", "Cd", "Cd", "Cd", "Cd"], "positions_angstrom": [[-6.299, 2.991, 5.5], [-13.26, 2.991, 5.5], [-0.333, 0.614, 5.846], [-7.294, 0.614, 5.846], [-3.916, 3.774, 6.572], [-10.877, 3.774, 6.572], [-4.792, 1.391, 6.356], [-11.753, 1.391, 6.356], [-1.493, 4.621, 7.154], [-8.454, 4.621, 7.154], [-1.939, 2.167, 7.19], [-8.9, 2.167, 7.19], [-6.308, 0.433, 8.098], [-13.269, 0.433, 8.098], [0.478, 2.98, 8.179], [-6.482, 2.98, 8.179], [-3.852, 1.244, 8.912], [-10.812, 1.244, 8.912], [-3.904, 3.794, 9.05], [-10.864, 3.794, 9.05], [-1.472, 2.079, 9.744], [-8.432, 2.079, 9.744], [-1.036, 4.545, 9.746], [-7.997, 4.545, 9.746], [-5.49, 2.805, 10.546], [-12.455, 2.812, 10.544], [-6.492, 0.432, 10.66], [-13.466, 0.433, 10.682], [-2.965, 3.597, 11.402], [-9.914, 3.61, 11.388], [-4.021, 1.221, 11.534], [-10.998, 1.231, 11.527], [-0.592, 4.427, 12.214], [-7.54, 4.461, 12.198], [-1.046, 1.97, 12.227], [-7.984, 1.991, 12.194], [-5.507, 0.258, 13.253], [-12.492, 0.301, 13.305], [-5.613, 2.824, 13.075], [-12.561, 2.841, 13.084], [-2.94, 1.002, 13.839], [-9.884, 1.086, 13.782], [-3.082, 3.56, 14.127], [-10.006, 3.648, 14.073], [-0.536, 1.859, 14.682], [-7.517, 1.935, 14.627], [-0.087, 4.347, 14.638], [-7.043, 4.416, 14.643], [-6.107, 4.558, 17.253], [-4.093, 6.98, 15.976], [-9.228, 4.95, 16.691], [-7.271, 7.23, 17.255], [-12.116, 5.573, 17.129], [-10.276, 7.639, 16.335], [-15.244, 6.437, 17.058], [-14.043, 3.475, 17.259], [-17.143, 4.32, 16.908], [-7.69, 5.703, 19.775], [-5.719, 7.902, 19.877], [-10.627, 6.283, 19.82], [-8.781, 8.489, 19.448], [-13.651, 6.803, 19.81], [-12.57, 4.072, 19.859], [-16.676, 7.404, 19.733], [-15.612, 4.651, 19.701], [-4.648, 5.21, 19.795], [-6.301, 4.602, 22.534], [-4.358, 6.792, 22.534], [-9.296, 5.149, 22.534], [-7.353, 7.34, 22.534], [-12.291, 5.697, 22.534], [-10.348, 7.888, 22.534], [-15.285, 6.245, 22.534], [-14.233, 3.506, 22.534], [-17.228, 4.054, 22.534], [-7.65, 5.697, 25.319], [-5.707, 7.888, 25.319], [-10.645, 6.245, 25.319], [-8.702, 8.435, 25.319], [-13.64, 6.792, 25.319], [-12.588, 4.054, 25.319], [-16.634, 7.34, 25.319], [-15.582, 4.602, 25.319], [-4.655, 5.149, 25.319]]}, "work_of_adhesion_is_capped": "The calculated work to part is larger than the metal's own work of cohesion, so the work of adhesion is the latter. The work to part is the interface's, and a margin of under about 0.1 J/m² doesn't settle which would break first.", "run_times": ["search of a film's placings with PET-MAD (84 atoms): 84 s on 16 vCPUs (Intel Xeon).", "r²SCAN+rVV10 relaxation of a slab, 5 runs (36 to 84 atoms): 67 to 210 s each on 16 vCPUs (AMD EPYC, Intel Xeon)."]}